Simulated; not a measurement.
{"material": "amorphous GeO₂", "defect": "Ag in place of Ge", "method": "These results are calculated by density functional theory, in the hybrid HSE06 unless a key names another functional. The film is modelled by 6 periodic cells, with no surface, which were chosen from 11 for a low energy and a wide gap. First the learned potential PET-MAD-S 1.6 quenched them from the melt at about 60 K/ps, with springs to keep hot anions from pairing. r²SCAN then aged each by keeping whichever of over 100 local disturbances lowered it, and r²SCAN+rVV10 relaxed it to zero stress. Plain r²SCAN then relaxed its atoms once more. Each site is a random Ge atom of a cell. The film only relaxes about the defect, and isn't melted or annealed with it, so an impurity that was there during growth may be bonded otherwise. Our plane-wave PAW DFT code relaxed each charge at fixed volume and spin, first in r²SCAN (500 eV) from distorted starts and from the neighbouring charges' structures, and then in HSE06 (450 eV) from the best of those, at the k-point (¼, ¼, ¼), with Γ too for the band edges. Spin–orbit coupling and zero-point motion are left out. Charged cells have Kumagai and Oba's correction, and vertical levels that of Gake et al., both in our own code, with the film's dielectric constants from perturbation theory in r²SCAN, at Γ in one to three of its cells.", "known_error": "In our tests, mostly on vacancies, H and main-group guests in oxides and nitrides, a site's thermodynamic level in HSE06 moved by 0.05 eV in VASP at the same structures (root mean square), by 0.2 in a cell four times as large, and by 0.2 with 60% more starts, which moved a mean of six sites by 0.1. Most hardly moved, and a few by 1 eV or more. Those starts moved HSE06's vertical levels by 0.4 eV, and formation energies in both HSE06 and r²SCAN by 0.2, apart from two sites in Si₃N₄. Where we compared them, HSE06's gaps of such cells lay from about 1.5 eV under measured ones (SiO₂ and AlN) to about 1 over (Nb₂O₅), so whether a level near an edge is in a real film's gap isn't settled.", "check_against_measurements": "In HSE06, eleven vertical levels in amorphous oxides were 0.9 eV from measured absorption, photoemission and detrapping energies (root mean square), which misses our bar of 0.6, though an absorption also has the attraction that these leave out. The error in a change was 1.2 eV, against 2.1 for predicting none. HSE06's thermodynamic levels in two silicate glasses failed against redox potentials in melts: under 80% of pairs were in order, and changes were worse than predicting none. A melt compensates each charge and these cells don't, and the errors follow the defect's charge, by about 1 eV for each unit.", "definitions": "A level is the Fermi level at which two relaxed charges are equal in energy, whatever barrier lies between them. A vertical level keeps the atoms of its first charge, and has no attraction between electron and hole. Each method's edges are its own highest filled and lowest empty levels of the same cell with nothing added. They can be tail states, and they and the film's own traps can lie on the miscoordinated atoms that a fast quench leaves. U is the level at which a charge gains an electron less that at which it loses one. It is given only at sites where every carrier is on or beside the defect, and the spin on the Ag changes in both steps with no bond between anions made or broken, so its mean needn't be the difference of the mean levels. A carrier counts as spread if under about half of it lies in a sphere of 15 atoms' volume. So small a cell can't hold a shallow, hydrogen-like state. A state with no unpaired electron is spin-restricted. Each method has its own state of each charge, which is the lowest that it found, except that one with a spread carrier has to be 0.7 eV lower to count, and one with a carrier trapped elsewhere 0.5 eV. Charges that weren't tried can be lower, as the film itself can trap further carriers. A bond is any contact within 0.45 Å of the covalent radii's sum that no third atom bridges at over 80°. Formation energies have the Fermi level at the method's own valence edge, and exchange atoms with fcc Ag and Ge. They leave out what the glass itself gained, where undoing the defect shows a gain. If the Ag held all the change, its formal valence would be the charge plus 4. An atom's spin or share is that in its Voronoi cell.", "charges_tried": ["0", "−1", "−2"], "charges_left_out_as_too_large_for_the_cell": ["−3"], "site": "5 of 6", "place_angstrom": [4.97, 8.71, 7.75], "bonds_of_the_Ge_that_was_there_in_r2scan": "O at 1.74, O at 1.75, O at 1.75, O at 1.77 Å", "the_host_cells_atoms_by_number_of_bonds_in_r2scan": {"Ge": {"4": 36}, "O": {"2": 72}}, "structure_before_relaxing_made_from_the_r2scan_host": {"lattice_angstrom": [[12.326, -0.205, -0.277], [-0.206, 11.805, -0.128], [-0.279, -0.127, 11.4]], "positions_angstrom": {"Ge1": [4.34, 6.1, 3.84], "Ge2": [3.3, 0.14, 9.24], "Ge3": [2.19, 4.35, 8.9], "Ge4": [5.08, 2.06, 2.57], "Ge5": [4.16, 5.97, 7.0], "Ge6": [8.89, 7.92, 3.61], "Ge7": [11.45, 9.47, 8.55], "Ge8": [5.05, 1.23, 6.77], "Ge9": [4.36, 2.43, 10.8], "Ge10": [7.1, 5.72, 4.65], "Ge11": [1.97, 9.57, 7.82], "Ge12": [6.59, 3.94, 7.17], "Ge13": [1.63, 4.59, 3.51], "Ge14": [11.07, 9.94, 3.8], "Ge15": [8.91, 7.89, 9.43], "Ge16": [0.25, 2.47, 1.56], "Ge17": [8.96, 4.91, 8.85], "Ge18": [4.72, 11.15, 3.91], "Ge19": [1.49, 6.27, 11.2], "Ge20": [6.52, 8.93, 5.05], "Ge21": [4.21, 7.78, 1.2], "Ge22": [-0.07, 11.8, -0.16], "Ge23": [9.91, 2.14, 8.42], "Ge24": [1.78, 11.07, 4.94], "Ge25": [0.57, 1.84, 8.25], "Ge26": [-0.16, 6.57, 2.27], "Ge27": [1.33, 9.04, 0.97], "Ge28": [6.85, 10.15, 9.62], "Ge29": [10.08, 4.5, 0.68], "Ge30": [7.22, 1.48, 10.13], "Ge31": [10.77, -0.15, 6.56], "Ge32": [2.85, 2.35, 4.96], "Ge33": [10.52, 0.23, 1.87], "Ge34": [8.05, 2.21, 1.78], "Ge35": [7.4, 8.48, 0.58], "O36": [3.23, 10.33, 4.32], "O37": [3.37, 3.57, 9.93], "O38": [3.03, 5.42, 2.92], "O39": [0.95, 1.52, 0.26], "O40": [9.11, 6.57, 8.31], "O41": [0.83, 5.72, 1.1], "O42": [0.9, 7.92, 10.92], "O43": [11.26, 3.22, 0.68], "O44": [4.82, 0.31, 2.57], "O45": [10.51, 10.1, 7.22], "O46": [8.13, 7.38, 10.91], "O47": [8.25, 8.95, 4.89], "O48": [11.92, 1.11, 2.44], "O49": [7.26, 4.5, 8.68], "O50": [7.61, 4.64, 5.91], "O51": [4.96, 4.43, 6.87], "O52": [0.27, 5.69, 3.72], "O53": [1.84, 3.76, 5.03], "O54": [7.19, -0.01, 9.24], "O55": [3.48, 6.52, 0.2], "O56": [4.59, 0.12, 8.04], "O57": [5.86, 2.55, 9.88], "O58": [3.05, 9.11, 1.33], "O59": [0.45, 8.76, 8.11], "O60": [2.81, 5.73, 8.04], "O61": [5.49, 0.42, 5.3], "O62": [8.57, 6.21, 3.86], "O63": [5.26, 9.51, 9.26], "O64": [1.95, 0.91, 4.52], "O65": [11.51, 1.82, 9.05], "O66": [6.77, 2.4, 2.94], "O67": [8.04, 8.41, 2.18], "O68": [6.19, 7.2, 5.11], "O69": [1.93, 1.17, 9.05], "O70": [0.47, 10.14, 4.3], "O71": [5.85, 9.59, 6.51], "O72": [3.6, 6.4, 5.4], "O73": [4.69, 7.49, 2.85], "O74": [10.52, 8.55, 9.69], "O75": [5.76, 5.04, 3.75], "O76": [10.76, 0.04, 0.12], "O77": [9.85, 3.79, 7.83], "O78": [0.74, 10.65, 0.89], "O79": [4.7, 2.92, 1.1], "O80": [6.48, 2.19, 7.13], "O81": [3.96, 0.72, 10.73], "O82": [5.35, 7.01, 7.78], "O83": [0.32, 8.25, 2.21], "O84": [8.77, 2.19, 9.74], "O85": [7.5, 10.12, -0.07], "O86": [5.73, 8.04, 0.39], "O87": [-0.04, 0.96, 6.87], "O88": [5.91, 9.89, 3.72], "O89": [9.18, 1.11, 2.51], "O90": [10.6, 8.24, 3.83], "O91": [9.54, 0.94, 7.18], "O92": [7.43, 1.29, 0.43], "O93": [7.95, 9.15, 8.67], "O94": [2.52, 10.31, 9.31], "O95": [3.27, 8.54, 7.31], "O96": [9.59, 4.95, 10.46], "O97": [1.19, 3.42, 7.83], "O98": [1.78, 10.89, 6.68], "O99": [1.07, 5.17, 9.96], "O100": [1.54, 3.29, 2.34], "O101": [10.51, 5.95, 1.6], "O102": [3.54, 2.09, 6.54], "O103": [10.4, 10.38, 2.26], "O104": [-0.26, 11.12, 9.6], "O105": [10.32, 11.2, 4.77], "O106": [8.61, 3.82, 1.36], "O107": [4.12, 2.75, 3.84], "Ag108": [4.97, 8.71, 7.75]}}, "gap_in_hse06_ev": 5.19, "gap_in_r2scan_ev": 3.9, "levels": [{"charges": "0/−1", "above_valence_edge_in_hse06_ev": 2.28, "below_conduction_edge_in_hse06_ev": 2.91, "above_valence_edge_in_r2scan_ev": 1.56}, {"charges": "−1/−2", "above_valence_edge_in_hse06_ev": 3.95, "below_conduction_edge_in_hse06_ev": 1.24, "above_valence_edge_in_r2scan_ev": 2.69}], "vertical_levels": [{"from_charge": "0", "to_charge": "−1", "above_valence_edge_in_hse06_ev": 3.84, "below_conduction_edge_in_hse06_ev": 1.36}, {"from_charge": "−1", "to_charge": "0", "above_valence_edge_in_hse06_ev": 1.01, "below_conduction_edge_in_hse06_ev": 4.19}, {"from_charge": "−2", "to_charge": "−1", "above_valence_edge_in_hse06_ev": 2.38, "below_conduction_edge_in_hse06_ev": 2.81}], "states_in_hse06": [{"charge": "0", "unpaired_electrons": 1, "carriers": "on or beside the defect", "lowest_of_the_charges_tried_at_fermi_levels": "below 2.28 eV", "formation_energy_in_r2scan_ev": 7.83, "bonds_of_the_added_Ag": "O at 2.06, O at 2.22, O at 2.30 Å", "new_bonds_between_anions": ["O71–O82 at 1.44 Å"], "atoms_with_most_spin": [{"atom": "O63", "spin": 0.48, "from_the_added_atom_angstrom": 2.1, "bonds": "Ge at 1.74, Ag at 2.06 Å"}, {"atom": "Ag108", "spin": 0.36}], "other_minima": [{"uncorrected_energy_over_this_in_hse06_ev": 0.29, "unpaired_electrons": 1}, {"uncorrected_energy_over_this_in_hse06_ev": 1.24, "unpaired_electrons": 3}, {"uncorrected_energy_over_this_in_hse06_ev": 1.19, "unpaired_electrons": 1}], "unpaired_electrons_tried_in_either_method": [1, 3], "starts": {"HSE06": 8, "r²SCAN": 22}, "largest_force_ev_per_angstrom": 0.013, "relaxed_positions_of_atoms_that_moved_over_0.15_angstrom": {"Ge2": [3.27, -0.11, 9.18], "Ge3": [2.34, 4.3, 8.97], "Ge4": [5.14, 1.91, 2.62], "Ge5": [3.95, 6.36, 6.92], "Ge6": [8.79, 7.91, 3.8], "Ge9": [4.22, 2.22, 10.84], "Ge10": [7.09, 5.52, 4.47], "Ge11": [1.97, 9.17, 7.76], "Ge12": [6.44, 4.11, 7.0], "Ge15": [8.91, 8.0, 9.61], "Ge16": [0.19, 2.58, 1.4], "Ge17": [8.76, 4.95, 8.96], "Ge19": [1.57, 6.44, 11.03], "Ge20": [6.39, 8.62, 5.33], "Ge23": [9.91, 2.28, 8.35], "Ge24": [1.83, 10.91, 4.97], "Ge26": [-0.05, 6.57, 2.13], "Ge28": [6.8, 10.24, 9.8], "Ge35": [7.49, 8.65, 0.78], "O36": [3.2, 10.29, 4.1], "O37": [3.06, 3.37, 10.25], "O40": [9.09, 6.62, 8.58], "O41": [1.02, 5.84, 0.96], "O42": [0.92, 8.07, 10.87], "O43": [11.37, 3.43, 0.34], "O44": [5.09, 0.15, 2.65], "O45": [10.33, 10.33, 7.39], "O46": [8.25, 7.54, 11.18], "O47": [8.13, 8.63, 5.27], "O48": [11.74, 1.39, 2.34], "O49": [7.09, 4.68, 8.52], "O50": [7.63, 4.48, 5.74], "O51": [5.07, 4.96, 6.4], "O52": [0.34, 5.66, 3.56], "O53": [1.79, 3.68, 4.91], "O55": [3.59, 6.74, -0.02], "O57": [5.69, 2.48, 9.88], "O59": [0.26, 8.83, 7.95], "O60": [3.57, 5.35, 8.34], "O61": [5.36, 0.38, 5.42], "O63": [5.16, 9.71, 9.58], "O64": [1.91, 0.79, 4.69], "O67": [7.95, 8.62, 2.43], "O68": [6.09, 6.96, 4.88], "O69": [1.97, 1.01, 8.89], "O70": [0.43, 10.02, 4.49], "O71": [5.42, 8.72, 6.84], "O72": [3.44, 6.55, 5.25], "O74": [10.5, 8.7, 9.74], "O75": [5.74, 4.96, 3.51], "O77": [9.86, 3.99, 7.99], "O79": [4.7, 2.67, 1.13], "O80": [6.29, 2.37, 7.13], "O81": [3.84, 0.51, 10.72], "O82": [5.44, 7.43, 7.46], "O84": [8.67, 2.29, 9.58], "O85": [7.56, 10.26, 0.11], "O88": [5.93, 9.81, 4.17], "O89": [9.04, 0.82, 2.5], "O90": [10.48, 8.29, 3.95], "O91": [9.58, 1.2, 7.01], "O92": [7.48, 1.52, 0.42], "O93": [7.81, 9.14, 8.88], "O94": [2.53, 10.05, 9.19], "O95": [2.81, 7.69, 7.58], "O96": [8.89, 4.81, 10.69], "O98": [2.14, 10.52, 6.63], "O99": [1.21, 5.44, 9.69], "O100": [1.52, 3.33, 2.18], "O101": [10.62, 6.0, 1.42], "O103": [10.63, 10.41, 2.27], "O106": [8.95, 3.68, 1.8], "O107": [4.07, 2.54, 3.82], "Ag108": [4.97, 7.66, 9.62]}}, {"charge": "−1", "unpaired_electrons": 0, "carriers": "on or beside the defect", "lowest_of_the_charges_tried_at_fermi_levels": "above 2.28 eV and below 3.95 eV", "formation_energy_in_r2scan_ev": 9.39, "correction_included_in_hse06_ev": 0.17, "bonds_of_the_added_Ag": "O at 2.29, O at 2.43, O at 2.55 Å", "new_bonds_between_anions": ["O71–O82 at 1.44 Å"], "other_minima": [{"uncorrected_energy_over_this_in_hse06_ev": 0.53, "unpaired_electrons": 0}, {"uncorrected_energy_over_this_in_hse06_ev": 0.72, "unpaired_electrons": 2}], "unpaired_electrons_tried_in_either_method": [0, 2], "starts": {"HSE06": 3, "r²SCAN": 21}, "largest_force_ev_per_angstrom": 0.033, "relaxed_positions_of_atoms_that_moved_over_0.15_angstrom": {"Ge2": [3.7, -0.4, 9.33], "Ge3": [2.38, 4.22, 8.95], "Ge5": [3.97, 6.33, 6.9], "Ge6": [8.77, 8.0, 3.83], "Ge7": [11.33, 9.6, 8.48], "Ge9": [4.33, 2.21, 10.82], "Ge10": [7.09, 5.57, 4.45], "Ge11": [1.93, 9.12, 7.72], "Ge12": [6.53, 4.09, 6.95], "Ge13": [1.72, 4.51, 3.41], "Ge15": [8.76, 8.06, 9.63], "Ge16": [0.18, 2.56, 1.4], "Ge17": [8.83, 4.96, 9.01], "Ge19": [1.58, 6.36, 11.01], "Ge20": [6.32, 8.66, 5.31], "Ge23": [10.14, 2.34, 8.41], "Ge24": [1.85, 10.89, 4.95], "Ge25": [0.86, 1.57, 8.39], "Ge26": [0.0, 6.53, 2.13], "Ge28": [6.62, 10.35, 9.87], "Ge30": [7.29, 1.63, 10.06], "Ge31": [10.83, 0.03, 6.57], "Ge34": [8.13, 2.19, 1.92], "Ge35": [7.46, 8.72, 0.83], "O36": [3.17, 10.34, 3.95], "O37": [3.14, 3.36, 10.26], "O38": [3.15, 5.27, 2.85], "O40": [9.01, 6.66, 8.64], "O41": [1.01, 5.76, 0.94], "O43": [11.36, 3.41, 0.33], "O44": [5.12, 0.19, 2.58], "O45": [10.25, 10.41, 7.38], "O46": [8.3, 7.64, 11.27], "O47": [8.07, 8.68, 5.31], "O48": [11.71, 1.39, 2.35], "O49": [7.22, 4.57, 8.48], "O50": [7.7, 4.51, 5.68], "O51": [5.18, 4.98, 6.37], "O52": [0.38, 5.63, 3.57], "O53": [1.8, 3.65, 4.92], "O54": [7.41, 0.05, 9.36], "O55": [3.57, 6.7, 0.0], "O56": [4.79, 0.13, 8.04], "O58": [3.08, 9.19, 1.17], "O59": [0.18, 8.88, 7.88], "O60": [3.57, 5.24, 8.24], "O61": [5.3, 0.42, 5.33], "O62": [8.51, 6.27, 3.72], "O63": [4.92, 10.15, 9.73], "O64": [1.93, 0.79, 4.74], "O65": [11.66, 1.74, 9.02], "O67": [7.97, 8.75, 2.47], "O68": [6.06, 7.01, 4.81], "O69": [2.27, 0.78, 8.94], "O70": [0.44, 10.03, 4.47], "O71": [5.31, 8.74, 6.78], "O72": [3.42, 6.45, 5.24], "O73": [4.5, 7.54, 2.83], "O74": [10.35, 8.79, 9.67], "O75": [5.77, 4.99, 3.46], "O77": [10.1, 4.08, 8.15], "O79": [4.82, 2.75, 1.09], "O80": [6.38, 2.35, 7.03], "O81": [3.99, 0.51, 10.82], "O82": [5.4, 7.43, 7.39], "O84": [8.8, 2.33, 9.55], "O85": [7.45, 10.32, 0.15], "O86": [5.83, 8.1, 0.51], "O87": [0.19, 0.71, 7.0], "O88": [5.9, 9.84, 4.12], "O89": [9.02, 0.81, 2.49], "O90": [10.45, 8.37, 4.04], "O91": [9.8, 1.38, 6.98], "O92": [7.57, 1.65, 0.39], "O93": [7.5, 9.09, 8.99], "O94": [2.51, 9.93, 9.17], "O95": [2.71, 7.6, 7.55], "O96": [8.87, 4.82, 10.75], "O97": [1.36, 3.21, 7.97], "O98": [2.26, 10.39, 6.55], "O99": [1.25, 5.36, 9.67], "O100": [1.5, 3.29, 2.19], "O101": [10.66, 5.99, 1.45], "O102": [3.58, 2.25, 6.55], "O103": [10.62, 10.41, 2.29], "O106": [9.01, 3.7, 1.89], "O107": [4.04, 2.55, 3.76], "Ag108": [4.38, 7.93, 9.54]}}, {"charge": "−2", "unpaired_electrons": 1, "carriers": "on or beside the defect", "lowest_of_the_charges_tried_at_fermi_levels": "above 3.95 eV", "formation_energy_in_r2scan_ev": 12.08, "correction_included_in_hse06_ev": 0.94, "bonds_of_the_added_Ag": "O at 1.96, O at 2.12, O at 2.20, O at 2.48 Å", "atoms_with_most_spin": [{"atom": "Ag108", "spin": 0.48}, {"atom": "O82", "spin": 0.28, "from_the_added_atom_angstrom": 2.0, "bonds": "Ge at 1.73, Ag at 1.96 Å"}, {"atom": "O71", "spin": 0.12, "from_the_added_atom_angstrom": 2.2, "bonds": "Ge at 1.68, Ag at 2.20 Å"}], "other_minima": [{"uncorrected_energy_over_this_in_hse06_ev": 2.34, "unpaired_electrons": 1, "carriers": "some spread over the cell"}], "unpaired_electrons_tried_in_either_method": [1], "starts": {"HSE06": 2, "r²SCAN": 14}, "largest_force_ev_per_angstrom": 0.036, "relaxed_positions_of_atoms_that_moved_over_0.15_angstrom": {"Ge2": [3.64, -0.35, 9.35], "Ge3": [2.17, 4.14, 8.85], "Ge5": [3.94, 6.08, 6.9], "Ge6": [8.81, 8.05, 3.83], "Ge9": [4.28, 2.26, 10.78], "Ge11": [1.96, 9.12, 7.76], "Ge12": [6.51, 4.03, 6.94], "Ge13": [1.73, 4.49, 3.41], "Ge15": [8.78, 8.0, 9.64], "Ge16": [0.18, 2.56, 1.4], "Ge17": [8.82, 4.91, 8.98], "Ge19": [1.64, 6.36, 11.03], "Ge20": [6.41, 8.89, 5.41], "Ge23": [10.07, 2.26, 8.45], "Ge24": [1.89, 10.87, 4.98], "Ge25": [0.71, 1.4, 8.51], "Ge26": [0.01, 6.52, 2.12], "Ge28": [6.69, 10.39, 9.9], "Ge30": [7.25, 1.64, 10.08], "Ge34": [8.09, 2.19, 1.93], "Ge35": [7.49, 8.72, 0.82], "O36": [3.2, 10.3, 3.99], "O37": [3.2, 3.43, 10.08], "O38": [3.16, 5.26, 2.87], "O40": [8.96, 6.61, 8.6], "O41": [1.01, 5.75, 0.93], "O43": [11.36, 3.4, 0.3], "O44": [5.05, 0.19, 2.55], "O45": [10.19, 10.32, 7.46], "O46": [8.3, 7.6, 11.27], "O47": [8.18, 8.87, 5.24], "O48": [11.68, 1.43, 2.36], "O49": [7.23, 4.43, 8.49], "O50": [7.7, 4.6, 5.75], "O51": [5.05, 4.66, 6.31], "O52": [0.39, 5.61, 3.57], "O53": [1.75, 3.59, 4.9], "O54": [7.45, 0.08, 9.37], "O55": [3.61, 6.65, 0.06], "O56": [4.77, 0.2, 8.11], "O58": [3.12, 9.19, 1.17], "O59": [0.21, 8.86, 7.89], "O60": [2.78, 4.93, 7.48], "O61": [5.28, 0.42, 5.28], "O62": [8.51, 6.34, 3.79], "O63": [4.98, 10.19, 9.75], "O64": [1.91, 0.76, 4.72], "O65": [11.48, 1.49, 9.12], "O67": [8.1, 8.77, 2.42], "O69": [2.2, 0.78, 9.03], "O70": [0.48, 10.0, 4.5], "O71": [5.66, 9.51, 6.77], "O72": [3.48, 6.51, 5.25], "O74": [10.4, 8.67, 9.69], "O75": [5.81, 5.14, 3.55], "O77": [10.1, 4.0, 8.16], "O80": [6.41, 2.27, 7.0], "O81": [3.99, 0.55, 10.83], "O82": [5.24, 6.6, 7.92], "O83": [0.47, 8.2, 2.17], "O84": [8.77, 2.35, 9.62], "O85": [7.53, 10.34, 0.17], "O86": [5.87, 8.15, 0.48], "O87": [0.11, 0.56, 7.08], "O88": [5.97, 9.81, 3.95], "O89": [9.0, 0.83, 2.52], "O90": [10.52, 8.33, 4.0], "O91": [9.73, 1.3, 7.0], "O92": [7.51, 1.61, 0.41], "O93": [7.58, 9.11, 9.03], "O94": [2.53, 9.95, 9.21], "O95": [2.83, 7.67, 7.59], "O96": [8.9, 4.86, 10.73], "O97": [1.0, 3.08, 8.14], "O98": [2.24, 10.43, 6.61], "O99": [1.27, 5.38, 9.69], "O100": [1.51, 3.3, 2.15], "O101": [10.67, 5.97, 1.46], "O103": [10.68, 10.45, 2.33], "O106": [8.99, 3.68, 1.85], "O107": [4.0, 2.56, 3.74], "Ag108": [4.98, 8.43, 8.57]}}]}